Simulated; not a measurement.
{"formula": "BiHfSbO6", "space_group": "P-31c", "property": "large polarons", "method": {"name": "r²SCAN, by Fröhlich's model and Feynman's solution of it, from the band masses, the Born charges and the vibrations at Γ", "program": "dft", "known_error": "In our tests on six simple semiconductors and halides, the electrons' coupling lay within 20% of the value that follows from measurements in five (listed by Devreese, arXiv:cond-mat/0004497) and was half of it in CuCl (whose measured phonon we took from memory), and holes, edges of d or f bands and compounds of Pb, Bi or Po weren't tested."}, "notes": ["Spin–orbit coupling is left out. Where an edge is made of the levels of Bi or Hf or Sb, other than s levels, it can change that carrier's mass severalfold, and the other values change with the mass.", "Masses are in electron masses, at the polar phonons' energy from each band edge, and α is the Fröhlich coupling. The model leaves out short-range forces, which can trap a carrier whatever its α.", "The remaining notes are on the crystal's structure and ground state.", "With spin–orbit coupling a gap in r²SCAN is usually too narrow, so it needn't be nearer the real one than the gap without."], "structure": {"cell": {"a": 5.406, "c": 9.839}, "sites": [["Bi", "2b", 0, 0, 0], ["Hf", "2c", "1/3", "2/3", 0.25], ["Sb", "2d", "2/3", "1/3", 0.25], ["O", "12i", 0.0133, 0.3714, 0.6392]], "relaxed_in": "r²SCAN", "starting_structure": "a calculated one from the Alexandria database"}, "values": {"electron_frohlich_coupling": 2.04, "electron_polaron_binding_meV": 120, "electron_polaron_mass_m_e": 0.7, "hole_frohlich_coupling": 2.28, "hole_polaron_binding_meV": 134, "hole_polaron_mass_m_e": 0.94, "mean_longitudinal_polar_phonon_meV": 57}, "ground_state": {"method": "r²SCAN", "program": "dft", "energy_above_hull_meV_per_atom": 78, "magnetic_order": "none"}, "notes_on_the_results": {"notes": ["ε∞ is 4.74 and ε₀ is 34.5, and 1/ε∞ − 1/ε₀, as a mean over directions, is 0.182. The longitudinal polar modes that screen most lie between 17 and 84 meV. One mean stands for them only roughly.", "Electrons, at Γ: the conductivity mass is 0.47, and α uses ⟨√m⟩² = 0.48. Summed over the polar modes, α is 2.04, and with a mean phonon of 57 meV the length √(ħ/2mω) is 11.8 Å. The polaron is bound by 120 meV, and its mass is 0.70.", "Holes, at Γ: the conductivity mass is 0.60, and α uses ⟨√m⟩² = 0.60. Summed over the polar modes, α is 2.28, and with a mean phonon of 57 meV the length √(ħ/2mω) is 10.5 Å. The polaron is bound by 134 meV, and its mass is 0.94.", "The remaining notes are on the crystal's structure and ground state.", "Without spin–orbit coupling, a wide gap in r²SCAN of an oxide of Bi is typically within about 10% of the measured edge of absorption."]}, "run_times": {"this_property": ["r²SCAN DFPT Γ-point phonons, permittivity and Born charges with their ground state (18 atoms, 75 k-points, further k-points of its own for the field's response): 77 s on 16 vCPUs (Intel Xeon).", "r²SCAN single point with band energies (18 atoms, 48 k-points, bands at 56 k-points): 16 s on 16 vCPUs (Intel Xeon).", "Together these used 25 vCPU-minutes."]}}